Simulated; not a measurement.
{"formula": "Zr6NbRh5", "space_group": "Immm", "property": "optical response and colour of a metal", "method": {"name": "r²SCAN", "program": "dft", "known_error": "In our tests on 21 metals, its reflectance near 633 nm missed the measured one by 4 percentage points in the median, but by 19 to 28 in copper, TiN and AuAl₂, and in an earlier test by 38 in VN."}, "notes": ["The spectrum is that of independent particles, without local fields or spin–orbit coupling. The free electrons' damping isn't calculated, but taken as 0.1 eV. The transitions between bands are smeared by 0.1 eV, and their lifetimes, which would smooth peaks and dips, are left out.", "A reflectance is a flat surface's at normal incidence, and the colour is that of its mirror reflection in daylight. They and ε are means over polarisations. The film is free-standing and has that mean ε, and the sunlight is AM1.5G. The sphere is far smaller than the wavelength, and a value for a range is a mean over photon energy.", "The lowest plasmon is taken as the first energy at which ε₁ rises through zero with an ε₂ under 2, or under 5 if that zero is sharp. The strongest peak of energy loss can lie far higher. Over 8 eV ε₁ often grazes zero, so the plasmon can be many eV wide, and another zero could have counted. Its energy hasn't been tested against measurement."], "values": {"unscreened_plasma_energy_of_free_electrons_eV": 3.67, "least_unscreened_plasma_energy_over_polarisations_eV": 3.22, "polarisation_of_plasmon_and_onset": "along b", "lowest_plasmon_eV": 11.71, "interband_onset_eV": null, "reflectance_percent": {"450 nm": 52, "550 nm": 56, "633 nm": 61, "650 nm": 62}, "permittivity_at_633_nm": {"ε1": -5.8, "ε2": 23}, "interband_ε2": {"0.5 eV": 92, "0.75 eV": 62, "1 eV": 47, "1.25 eV": 41, "1.5 eV": 33, "2 eV": 22, "3 eV": 14, "5 eV": 12}, "plasmonic_quality_−ε1/ε2_at_633_nm": 0.26, "colour_CIELAB": {"L*": 80, "a*": 2, "b*": 5, "C*": 5}, "sunlight_absorbed_by_an_opaque_piece_percent": 37, "daylight_through_a_10_nm_film_percent": 22, "width_of_hyperbolic_range_eV": 0.0, "absorption_of_a_small_sphere_in_water_um2_per_um3": {"400 to 700 nm": 15, "700 to 1350 nm": 4.0}, "mean_interband_ε2_from_800_to_2500_nm": 51}, "structure": {"cell": {"a": 4.635, "b": 6.692, "c": 13.854}, "sites": [["Zr", "4g", 0, 0.2516, 0], ["Zr", "8l", 0, 0.2495, 0.3327], ["Nb", "2b", 0, 0.5, 0.5], ["Rh", "2c", 0.5, 0.5, 0], ["Rh", "4i", 0, 0, 0.168], ["Rh", "4j", 0.5, 0, 0.3313]], "relaxed_in": "r²SCAN", "starting_structure": "a calculated one from the Alexandria database"}, "ground_state": {"method": "r²SCAN", "program": "dft", "energy_above_hull_meV_per_atom": 41, "magnetic_order": "none"}, "notes_on_the_results": {"notes": ["The free electrons' plasma energy is 3.67 eV (3.6 along a, 4.1 along b and 3.2 along c). The plasmon is given for light polarised along b, where the crystal conducts best. That polarisation's ε₁ first rises through zero at 3.06 eV, but with an ε₂ of 15 that is too damped to count as a plasmon. The lowest zero that is sharp, or has little loss, is the plasmon at 11.71 eV.", "Up to 8 eV, the mean ε₂ of the transitions between bands has a local peak of 17 at 4.1 eV. For light polarised along b, the ε₂ of the transitions between bands is already over 1 at 0.3 eV, the lowest energy that is looked at, so no onset is given. A clear window, in which it stays under 1 just above the plasmon, is looked for only where the plasmon lies under 5 eV.", "At 633 nm, depending on the polarisation, it reflects 63% along a, 57% along b and 63% along c, a contrast of 6 points.", "The absorption of a small sphere of it in water has no strong, clear peak between 0.5 and 5 eV, but rises to 44 μm² per μm³ by 5 eV. The sphere's plasmon needs ε₁ near −3.5 and a small ε₂.", "From 2.68 eV to 2.78 eV, ε₁ is negative for one polarisation and positive for another, and that is the widest of several such stretches. But to count as hyperbolic it has to be larger in size than ε₂ in both, and no such range is 0.05 eV wide. Within that stretch it comes nearest at 2.72 eV, where ε is 0.12 + 16i along a, −0.46 + 16i along b and −4.5 + 17i along c."]}, "run_times": {"this_property": ["r²SCAN single point with independent-particle optics (12 atoms, 320 k-points, 160-point k-mesh for the optics, 211 bands, k·p interpolation between the k-points): 3.3 min on 4 vCPUs (AMD EPYC)."]}}